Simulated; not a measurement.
{"formula": "LaMnO4", "space_group": "I4_1/amd", "property": "magnetic ground state among collinear orders", "method": {"name": "r²SCAN+U (U = 1.7 eV on Mn)", "program": "dft", "known_error": "On oxides and halides with a U in our tests, it told rightly whether a magnet has a net moment or is an antiferromagnet in 158 of 184, missed measured ordered moments by 0.3 μB on average, and gave an order to 10 of 11 that really have none. Its competing phases and elements may have used any of our builds. Put on one zero, their energies agreed within 0.13 meV per atom in nine of ten, but about one magnetic run in fifty ended in another state."}, "notes": ["The moments are spins alone, and a site's is that within a sphere whose radius is about 0.4 of its atom's shortest bond.", "In our tests on oxides, the gap in r²SCAN with a U missed measured ones by 0.5 eV on average, and was about as often too wide as too narrow."], "caution": "Some of these results are doubtful; see the notes after them.", "structure": {"origin_choice": 2, "cell": {"a": 7.43, "c": 6.487}, "sites": [["La", "4a", 0, 0.75, 0.125], ["Mn", "4b", 0, 0.25, 0.375], ["O", "16h", 0, 0.0747, 0.2089]], "relaxed_in": "r²SCAN+U (U = 1.7 eV on Mn)", "starting_structure": "a guess, made by putting other elements into another crystal's structure, and relaxing or resizing it with learned potentials"}, "values": {"magnetic_order": "antiferromagnetic", "kind_of_order_is_decided_in_this_method": true, "net_moment_μB_per_formula_unit": 0.0, "site_moments_μB": {"Mn": [1.53, -1.53]}, "list_of_orders": [{"order": "the ground state's order (spins opposed in all of the Mn–Mn pairs at 4.05 Å and none at 6.17 Å)", "energy_meV_per_magnetic_atom": -3.9}, {"order": "spins opposed in 3/4 of the Mn–Mn pairs at 4.05 Å and half at 6.17 Å", "energy_meV_per_magnetic_atom": -3.5}, {"order": "spins opposed in half of the Mn–Mn pairs at 4.05 Å and all at 6.17 Å", "energy_meV_per_magnetic_atom": -2.6}, {"order": "spins opposed in half of the Mn–Mn pairs at 4.05 Å and half at 6.17 Å", "energy_meV_per_magnetic_atom": -2.0}, {"order": "parallel spins", "energy_meV_per_magnetic_atom": 0}]}, "ground_state": {"method": "r²SCAN+U", "program": "dft", "energy_above_hull_meV_per_atom": 77}, "notes_on_the_results": {"notes": ["By their coarse meshes of k-points, the list's energies can be several meV off.", "Another structure of this formula, one built by analogy with a form of LaCrO₄, in space group P2_1/c, lies 16 meV per atom below the crystal.", "Spins are opposed in all of the Mn–Mn pairs at 4.05 Å. The spins form alternating (110) layers, 2.6 Å apart.", "This is the lowest state found from seven collinear starts. The list's distances and energies, per Mn, are from rougher runs with fewer k-points, on the structure relaxed from parallel spins. With the full k-points, and relaxed only where that promised a gain, this state lies 3.9 meV per Mn below parallel spins. Relaxing this order promised next to no gain, so its structure is the one to which the parallel start relaxed. The list leaves out further states, from −1.8 up.", "The electrons with a U may settle in several states, and this is the lowest that a search found in this cell."]}}